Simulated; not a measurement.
{"formula": "Ca3Cu8Ga", "space_group": "R3m", "property": "electric field gradients and quadrupole couplings", "method": {"name": "r²SCAN", "program": "dft", "known_error": "In our tests on 74 crystals, 83 quadrupole couplings of various elements lay typically 10% from the measured ones, and within 25% four times in five, though small ones can be far off."}, "notes": ["The gradients are for atoms at rest. Vzz is the tensor's principal value of largest size. A coupling is the size of eQVzz/h, for the isotope's tabulated quadrupole moment Q (Stone, IAEA, INDC(NDS)-0833, 2021). A site's number counts its element's sites in the structure's order."], "caution": "Some of these results are doubtful; see the notes after them.", "structure": {"cell": {"a": 5.1, "c": 25.346}, "sites": [["Ca", "3a", 0, 0, 0], ["Ca", "3a", 0, 0, 0.1291], ["Ca", "3a", 0, 0, 0.5148], ["Cu", "3a", 0, 0, 0.3177], ["Cu", "3a", 0, 0, 0.8185], ["Cu", "9b", 0.168, 0.832, 0.3996], ["Cu", "9b", 0.1686, 0.8314, 0.9031], ["Ga", "3a", 0, 0, 0.6358]], "relaxed_in": "r²SCAN", "starting_structure": "a calculated one from the Alexandria database"}, "values": {"sites": {"Ca1": {"Vzz_1e21_V_per_m2": 0.69, "asymmetry": 0.0, "isotope": "43Ca", "quadrupole_coupling_size_MHz": 0.684, "highest_NQR_line_MHz": 0.147}, "Ca2": {"Vzz_1e21_V_per_m2": -0.91, "asymmetry": 0.0, "isotope": "43Ca", "quadrupole_coupling_size_MHz": 0.897, "highest_NQR_line_MHz": 0.192}, "Ca3": {"Vzz_1e21_V_per_m2": -0.41, "asymmetry": 0.0, "isotope": "43Ca", "quadrupole_coupling_size_MHz": 0.405, "highest_NQR_line_MHz": 0.087}, "Cu1": {"Vzz_1e21_V_per_m2": -4.11, "asymmetry": 0.0, "Vzz_axis": "along c", "isotope": "63Cu", "quadrupole_coupling_size_MHz": 21.8, "highest_NQR_line_MHz": 10.9}, "Cu2": {"Vzz_1e21_V_per_m2": -5.94, "asymmetry": 0.0, "Vzz_axis": "along c", "isotope": "63Cu", "quadrupole_coupling_size_MHz": 31.6, "highest_NQR_line_MHz": 15.8}, "Cu3": {"Vzz_1e21_V_per_m2": 4.6, "asymmetry": 0.99, "isotope": "63Cu", "quadrupole_coupling_size_MHz": 24.5, "highest_NQR_line_MHz": 14.1}, "Cu4": {"Vzz_1e21_V_per_m2": -4.87, "asymmetry": 0.28, "Vzz_axis": "at 33° to its shortest bond (to Cu)", "isotope": "63Cu", "quadrupole_coupling_size_MHz": 25.9, "highest_NQR_line_MHz": 13.1}, "Ga": {"Vzz_1e21_V_per_m2": -0.28, "asymmetry": 0.0, "isotope": "69Ga", "quadrupole_coupling_size_MHz": 1.15, "highest_NQR_line_MHz": 0.575}}}, "ground_state": {"method": "r²SCAN", "program": "dft", "energy_above_hull_meV_per_atom": 96, "magnetic_order": "none"}, "notes_on_the_results": {"notes": ["By Löwdin's projections, Cu2's d orbitals hold 9.76 electrons, and dxy + dx²−y² − (dxz + dyz)/2 − dz² is +0.01, with z along the axis of Vzz; Cu3's d orbitals hold 9.76 electrons, and dxy + dx²−y² − (dxz + dyz)/2 − dz² is +0.01, with z along the axis of Vzz; Cu4's d orbitals hold 9.76 electrons, and dxy + dx²−y² − (dxz + dyz)/2 − dz² is +0.01, with z along the axis of Vzz. These counts move charge from anions to cations, so they compare only between sites with like neighbours, and to about 0.03 electron. A positive imbalance makes Vzz more positive, but uneven p orbitals, which aren't counted, often outweigh it.", "At Ca1, Ca2, Ca3 and Ga, a coarser mesh of k-points may change the gradient by up to a quarter, or by 0.04 × 10²¹ V/m² where it is small.", "Where the asymmetry is near 1, Vzz's sign and axis say little."]}, "run_times": {"this_property": ["r²SCAN single point with electric field gradients (12 atoms, 1,323 k-points): 19 s on 16 vCPUs (AMD EPYC).", "r²SCAN single point with electric field gradients (12 atoms, 500 k-points): 71 s on 4 vCPUs (Intel Xeon).", "r²SCAN single point (12 atoms, 500 k-points): 68 s on 4 vCPUs (Intel Xeon).", "Together these used 14 vCPU-minutes."]}}